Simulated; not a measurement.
{"formula": "InAlP2", "space_group": "P-4m2", "property": "a dopant's or impurity's charge states, levels and formation energy", "of": {"defect": "interstitial N"}, "series": ["Guests between the atoms in InAlP2 (P-4m2)", "N between the atoms in different crystals"], "results": {"r²SCAN": {"method": {"name": "r²SCAN supercell at one k-point, searched from several starting structures in PBEsol, corrected for its size, and set against HSE06's band edges, with the energies of the states that are stable or nearly so from a larger supercell of 96 atoms", "program": "VASP 6.6.1 for the supercells and the alignment of the band edges, and our DFT code for the host's permittivities, gap in HSE06 and competing phases, with our own scripts for the search, the relaxations and the size correction", "known_error": "As it's run here, against 10 measured levels of interstitials (all in Si or Ge), this method was 0.08 eV off on average, or 7% of the gap (18% at worst), where guessing mid-gap is 27% off. Any that it didn't find in the gap (2) count as at its edge. That passed our mark. The tests of the method as it's run here weren't blind: the calculation, and our rules for which values count, were refined after results on those cases had been seen, though nothing was fitted to them. Formation energies were checked only for 8 interstitial 3d metals in Si, and were 0.43 eV (16%) from measured ones on average, and mostly too low.", "formation_energies": "They are VASP's, all raised by 0.15 eV, which is our DFT code's difference from it on single points at a charge of −1, each with its own elements. That is because VASP's PAW files here are lighter."}, "values": {"host_band_gap_in_HSE06_eV": 2.27, "stable_charges": [1, 0, -1], "transition_levels": [{"charges": "+1/0", "above_valence_band_eV": 0.43, "below_conduction_band_eV": 1.84}, {"charges": "0/-1", "above_valence_band_eV": 1.06, "below_conduction_band_eV": 1.21}], "formation_energy_with_fermi_level_at_valence_band_top_eV": {"+2": 3.48, "+1": 3.1, "0": 3.52, "-1": 4.58, "-3": 9.76}, "formation_energy_with_fermi_level_in_mid_gap_eV": 3.45, "growth_for_these_energies": {"favours_the_defect": "most", "chemical_potentials_from_elements_at_0_K_eV": {"N": -1.76}, "in_equilibrium_with": ["the phases into which the crystal would decompose, in its place", "elemental P", "solid AlP from the Materials Project", "solid AlN from the Materials Project"]}, "unpaired_electrons": {"+1": 2, "0": 1, "-1": 0}}, "bader_charges": {"method": "Bader's partition of r²SCAN's density in our DFT code, on VASP's structures and spins, in units of e. They are usually much smaller than formal charges.", "by_the_cell's_charge": {"+1": {"guest": -1.73, "nearest_neighbours": [{"element": "Al", "count": 1, "mean_charge": 2.31, "in_the_perfect_crystal": 2.2}, {"element": "P", "count": 1, "mean_charge": 0.31, "in_the_perfect_crystal": -1.58}]}, "0": {"guest": -2.26, "nearest_neighbours": [{"element": "Al", "count": 2, "mean_charge": 2.3, "in_the_perfect_crystal": 2.2}, {"element": "P", "count": 1, "mean_charge": 0.38, "in_the_perfect_crystal": -1.59}]}, "−1": {"guest": -2.21, "nearest_neighbours": [{"element": "Al", "count": 2, "mean_charge": 2.3, "in_the_perfect_crystal": 2.2}, {"element": "P", "count": 1, "mean_charge": -0.1, "in_the_perfect_crystal": -1.58}]}}}, "second_code": {"method": "Our DFT code repeated the stable states in r²SCAN as single points on VASP's structures and spins, with its own PAW files and its own energies of the elements. It then searched each for a lower electronic state, with the spin free and the atoms held. The structures, the band edges, any change in a larger supercell and any hydrogen-like estimate are taken from the first calculation, so those aren't checked.", "levels_above_valence_band": {"(+1/0)": {"VASP_eV": 0.43, "dft_eV": 0.41, "difference_as_percent_of_the_gap": -0.6}, "(0/−1)": {"VASP_eV": 1.06, "dft_eV": 1.04, "difference_as_percent_of_the_gap": -0.8}}, "formation_energy_from_the_elements_in_mid_gap": {"VASP_eV": 1.54, "dft_eV": 1.68, "difference_as_percent": 9.5}, "search_by_charge": {"+1": "It found no state more than 0.05 eV lower.", "0": "It found no state more than 0.05 eV lower.", "−1": "It found no state more than 0.05 eV lower."}}, "g0w0": {"method": "Our DFT code ran G₀W₀ from r²SCAN, without spin–orbit coupling, on the host's own cell, with a k-mesh of 4×4×3, and on the defect's closed shells, with the supercell's 48 sites and one k-point. A closed shell's quasiparticle gives the level with the atoms held, and our own code corrects that for the cell's size, taking its charge as a point. VASP's energy of the relaxation that follows is added where an electron leaves, and subtracted where one arrives. A level that takes several electrons at once is the mean of its steps. These levels weren't converged in the cell's size or checked against measurements, and a d or f level can depend strongly on the functional from which G₀W₀ starts.", "host's_gap_eV": 2.49, "levels": {"(0/−1)": {"r²SCAN's_level_as_percent_of_HSE06's_gap": 47, "G₀W₀'s_level_above_its_valence_band_eV": 1.15, "as_percent_of_its_gap": 46, "steps": [{"from_charge": -1, "to_charge": 0, "G₀W₀'s_level_with_the_atoms_held_eV": 0.73, "r²SCAN's_relaxation_energy_eV": 0.43, "change_in_a_larger_supercell_eV": -0.02}]}}}}, "HSE06": {"method": {"name": "HSE06 supercell at one k-point, with the atoms relaxed from where r²SCAN left them after a search in PBEsol, and corrected for its size, with r²SCAN's changes of energy in a larger supercell of 96 atoms", "program": "Our DFT code, after the semilocal runs in VASP 6.6.1, with our own scripts for the search, the relaxations and the size correction", "known_error": "As it's run here, against 9 measured levels of interstitials (all in Si or Ge), this method was 0.13 eV off on average, or 12% of the gap (28% at worst), where guessing mid-gap is 26% off. Any that it didn't find in the gap (2) count as at its edge. That missed our pass mark, since it lacked over a fifth of the levels. It gave no value for 1 more. The tests of the method as it's run here weren't blind: the calculation, and our rules for which values count, were refined after results on those cases had been seen, though nothing was fitted to them."}, "values": {"host_band_gap_eV": 2.27, "stable_charges": [1, 0, -1], "transition_levels": [{"charges": "+1/0", "above_valence_band_eV": 0.34, "below_conduction_band_eV": 1.93}, {"charges": "0/-1", "above_valence_band_eV": 1.01, "below_conduction_band_eV": 1.25}]}}, "DD-RSH-CAM": {"method": {"name": "DD-RSH-CAM supercell at one k-point, with the atoms relaxed from where r²SCAN left them after a search in PBEsol, and corrected for its size, with r²SCAN's changes of energy in a larger supercell of 96 atoms", "program": "Our DFT code, after the semilocal runs in VASP 6.6.1, with our own scripts for the search, the relaxations and the size correction", "known_error": "As it's run here, against 9 measured levels of interstitials (all in Si or Ge), this method was 0.23 eV off on average, or 20% of the gap (54% at worst), and mostly too high, where guessing mid-gap is 26% off. Any that it didn't find in the gap (2) count as at its edge. That missed our pass mark, since it lacked over a fifth of the levels. It gave no value for 1 more. The tests of the method as it's run here weren't blind: the calculation, and our rules for which values count, were refined after results on those cases had been seen, though nothing was fitted to them."}, "values": {"host_band_gap_eV": 2.37, "stable_charges": [1, 0, -1], "transition_levels": [{"charges": "+1/0", "above_valence_band_eV": 0.52, "below_conduction_band_eV": 1.85}, {"charges": "0/-1", "above_valence_band_eV": 1.1, "below_conduction_band_eV": 1.28}]}}}, "agreement": "The functionals r²SCAN, HSE06 and DD-RSH-CAM agree that this defect can turn positive (a donor level) or negative (an acceptor level), and that it is stable at a charge of +1, 0 and −1. A level counts here however deep it is, and needn't dope the crystal. Of the levels that can be compared, (+1/0) differs most: r²SCAN, HSE06 and DD-RSH-CAM put it 19%, 15% and 22% of the way up their gaps, and differ by 7% of the gap. These results aren't independent: the hybrids start from r²SCAN's structures and spins, or from each other's, and try no other charge, and r²SCAN takes HSE06's band edges.", "formation_energy_from_the_elements_in_mid_gap": {"about": "The guest comes from its element at 0 K, and any atom that it replaces returns to its own, so no compound limits their chemical potentials. The Fermi level is in the middle of HSE06's gap, and each method has its own lowest charge there. The elements have r²SCAN's structures and magnetic orders in each method, but for weak moments and moves worth under 0.05 eV, and any change that r²SCAN found in a larger supercell is added in each. Unless it's noted otherwise, the r²SCAN and rev-vdW-DF2 values are VASP's, shifted by our DFT code's difference from it on single points in r²SCAN. The HSE06 value comes from the same code and supercells as its levels, with no dispersion forces. The rev-vdW-DF2 value comes from single points in VASP on r²SCAN's structures and spins, at each charge within 0.5 eV of the lowest in r²SCAN. HSE06's and rev-vdW-DF2's formation energies haven't been checked against measurements.", "r²SCAN": {"program": "VASP, shifted towards our DFT code", "charge": -1, "energy_eV": 1.68}, "HSE06": {"program": "our DFT code", "charge": -1, "energy_eV": 1.89, "by_charge_with_fermi_level_at_valence_band_top_eV": {"+1": 1.67, "0": 2.01, "−1": 3.02}}, "rev-vdW-DF2": {"program": "VASP, shifted towards our DFT code", "charge": -1, "energy_eV": 1.53}, "agreement": {"on_the_sign": "they agree", "spread_eV": 0.36, "spread_as_percent_of_the_mean_size": 21}}, "explaining_quantities": {"about": "These are for the first supercell, and the charges that came out stable, except those whose energy is only an estimate. Each functional relaxes from the last one's structure, and stops once it's predicted to gain under 8 meV more (16 in r²SCAN, after its first step), so distances may be a few hundredths of an Å off its own minimum, or still the last one's. One k-point can split bonds that should be equal, by as much as 6% for a soft centre in a narrow gap, and so a splitting of that size doesn't show a real distortion. A guest's move off its site may be false too. Orbitals are Kohn–Sham ones at the supercell's one k-point, which misses the band edges, and count from that functional's own valence-band top with no correction for the cell's charge, so they aren't transition levels. The nearest atoms needn't all be bonded.", "host_band_edges_on_r²SCAN's_structure_with_the_mean_potentials_aligned": {"r²SCAN": {"valence_band_top_eV": 0.0, "conduction_band_bottom_eV": 1.92}, "HSE06": {"valence_band_top_eV": -0.27, "conduction_band_bottom_eV": 2.0}}, "host_static_permittivity_in_r²SCAN_principal_values": [10.9, 10.9, 11.0], "r²SCAN": {"moments_and_shares": "within VASP's atomic spheres", "by_charge": {"+1": {"nearest_atoms_Å": {"P": [1.58], "Al": [1.8], "In": [3.17, 3.17]}, "largest_move_of_a_host_atom_Å": 0.63, "the_cell's_moment_μB": 2, "moment_on_the_guest_μB": 0.64, "highest_filled_orbital": {"eV": -0.23, "percent_on_the_guest": 20}, "lowest_empty_orbital": {"eV": 0.55, "percent_on_the_guest": 46}}, "0": {"nearest_atoms_Å": {"P": [1.67, 3.34], "Al": [1.86, 1.86]}, "largest_move_of_a_host_atom_Å": 0.72, "the_cell's_moment_μB": 1, "moment_on_the_guest_μB": 0.09, "highest_filled_orbital": {"eV": 0.16, "percent_on_the_guest": 28}, "lowest_empty_orbital": {"eV": 1.3, "percent_on_the_guest": 16}}, "-1": {"nearest_atoms_Å": {"P": [1.72, 3.25], "Al": [1.8, 1.9]}, "largest_move_of_a_host_atom_Å": 0.71, "the_cell's_moment_μB": 0, "highest_filled_orbital": {"eV": 0.41, "percent_on_the_guest": 38}, "lowest_empty_orbital": {"eV": 2.19, "percent_on_the_guest": 2}}}}, "HSE06": {"moments_and_shares": "Hirshfeld's and Voronoi's, in our DFT code", "by_charge": {"+1": {"nearest_atoms_Å": {"P": [1.58], "Al": [1.8], "In": [3.17, 3.18]}, "largest_move_of_a_host_atom_Å": 0.64, "the_cell's_moment_μB": 2, "moment_on_the_guest_μB": 0.79, "highest_filled_orbital": {"eV": -0.29, "percent_on_the_guest": 12}, "lowest_empty_orbital": {"eV": 1.06, "percent_on_the_guest": 36}}, "0": {"nearest_atoms_Å": {"P": [1.66, 3.35], "Al": [1.86, 1.87]}, "largest_move_of_a_host_atom_Å": 0.72, "the_cell's_moment_μB": 1, "moment_on_the_guest_μB": 0.12, "highest_filled_orbital": {"eV": 0.08, "percent_on_the_guest": 21}, "lowest_empty_orbital": {"eV": 1.77, "percent_on_the_guest": 10}}, "-1": {"nearest_atoms_Å": {"P": [1.71, 3.25], "Al": [1.8, 1.9]}, "largest_move_of_a_host_atom_Å": 0.7, "the_cell's_moment_μB": 0, "highest_filled_orbital": {"eV": 0.31, "percent_on_the_guest": 29}, "lowest_empty_orbital": {"eV": 2.59, "percent_on_the_guest": 1}}}}, "DD-RSH-CAM": {"moments_and_shares": "Hirshfeld's and Voronoi's, in our DFT code", "by_charge": {"+1": {"nearest_atoms_Å": {"P": [1.58], "Al": [1.8], "In": [3.17, 3.17]}, "largest_move_of_a_host_atom_Å": 0.63, "the_cell's_moment_μB": 2, "moment_on_the_guest_μB": 0.87, "highest_filled_orbital": {"eV": -0.35, "percent_on_the_guest": 8}, "lowest_empty_orbital": {"eV": 1.31, "percent_on_the_guest": 37}}, "0": {"nearest_atoms_Å": {"P": [1.66, 3.35], "Al": [1.86, 1.86]}, "largest_move_of_a_host_atom_Å": 0.72, "the_cell's_moment_μB": 1, "moment_on_the_guest_μB": 0.13, "highest_filled_orbital": {"eV": 0.08, "percent_on_the_guest": 19}, "lowest_empty_orbital": {"eV": 1.92, "percent_on_the_guest": 10}}, "-1": {"nearest_atoms_Å": {"P": [1.7, 3.25], "Al": [1.8, 1.89]}, "largest_move_of_a_host_atom_Å": 0.69, "the_cell's_moment_μB": 0, "highest_filled_orbital": {"eV": 0.29, "percent_on_the_guest": 26}, "lowest_empty_orbital": {"eV": 2.71, "percent_on_the_guest": 1}}}}}, "structure": {"host": {"relaxed_in": "r²SCAN", "relaxed_by": "our DFT code", "cell": {"a": 4.016, "c": 5.694}, "sites": [["In", "1a", 0, 0, 0], ["Al", "1c", 0.5, 0.5, 0.5], ["P", "2g", 0, 0.5, 0.2724]], "starting_structure": "a calculated one, made by putting other elements into a structure from the Materials Project or the Crystallography Open Database and relaxing it with the learned potential PET-OMat"}, "defect_in_r²SCAN": {"supercell_vectors_Å": [[-4.016, -8.033, -5.694], [4.016, -8.033, 5.694], [-8.033, 4.016, 5.694]], "the_16_nearest_atoms_from_the_guest_by_charge_Å": {"+1": [["P", 0.01, 1.43, 0.69], ["Al", 0.02, -1.42, -1.1], ["In", 2.19, 0.94, 2.09], ["In", -2.18, 0.97, 2.08], ["P", -2.01, -1.16, -2.29], ["P", 0.02, -3.25, 0.37], ["P", 2.05, -1.18, -2.3], ["Al", 0.0, 3.16, -1.05], ["P", -3.96, 0.89, 0.3], ["P", 4.0, 0.9, 0.35], ["P", -1.98, -1.12, 3.46], ["In", -1.99, -3.12, 1.89], ["P", 2.01, -1.14, 3.46], ["In", 2.03, -3.12, 1.88], ["P", 2.02, 2.89, -2.25], ["P", -2.0, 2.9, -2.25]], "0": [["P", -0.01, 0.0, -1.67], ["Al", -1.77, 0.01, 0.57], ["Al", 1.78, 0.01, 0.56], ["P", 2.02, -2.05, 1.71], ["P", -2.0, -2.04, 1.74], ["P", 2.01, 2.06, 1.71], ["P", -2.01, 2.06, 1.75], ["In", -0.01, 2.22, -2.78], ["In", 0.0, -2.23, -2.78], ["In", 0.02, -2.04, 3.25], ["In", 0.02, 2.08, 3.25], ["P", -3.77, -0.02, -0.91], ["P", 3.81, 0.02, -0.87], ["P", -0.04, -3.96, -0.97], ["P", 0.01, 3.96, -0.97], ["Al", 1.97, -3.96, 0.3]], "-1": [["P", -0.02, 0.61, 1.6], ["Al", -0.01, -1.74, -0.47], ["Al", -0.01, 1.87, -0.35], ["P", 2.07, -1.92, -1.62], ["P", -2.06, -1.95, -1.65], ["P", 2.04, 2.14, -1.57], ["P", -2.04, 2.16, -1.59], ["In", 2.07, 0.18, 2.83], ["In", -2.12, 0.15, 2.81], ["In", -2.05, 0.12, -3.08], ["In", 2.05, 0.12, -3.09], ["P", 0.01, -3.67, 1.05], ["P", -3.95, 0.11, 1.03], ["P", 3.95, 0.16, 1.11], ["P", 0.0, 4.1, 0.93], ["Al", 3.97, -1.84, -0.19]]}}}, "notes": {"on all the methods": ["Charges from +3 to −3 were calculated, in a supercell of 48 atoms whose images lie 10.6 Å apart. There, at one mean-value k-point, away from Γ, VASP relaxed 170 defect structures with PBEsol, and then, with r²SCAN, the best at each charge that the defect held. A relaxation stops, often at its first step in the second functional, once it is predicted to gain under 4 meV more in the first or 8 meV in the second (16 after its first step), and that gain is counted. One that runs out of steps may have up to 50 meV left. The size correction (after Kumagai and Oba) uses a static permittivity of 10.9 to 11.0 by axis. Of the structures in PBEsol, 96 began from random places, at charges of +2, +1, 0 and −1. An earlier best structure at each such charge was also relaxed further in PBEsol, towards a tolerance of 0.2 meV. Where PBEsol left other forms near the best there, the lowest few were relaxed in r²SCAN too. Last, eight in PBEsol began from the best structure of a nearby charge. That stage, with its finds carried to nearby charges, lowered the first supercell's own state by 0.07 eV at −1. Since the first supercell's size can decide between close structures, three more of them, at a charge of +1, were relaxed in r²SCAN in a larger one too. So were three that came of relaxing a winner's structure at a nearby charge in the first supercell, at charges of +3, +2 and 0. For the charge +1 such a structure lies 0.10 eV (5% of HSE06's gap) below the earlier choice there, and 0.04 eV below it in the first supercell. It takes that one's place in both cells. Of those, two gave no usable comparison. A structure that was replaced didn't go on to the hybrids, in which it could be the lower.", "Only its likeliest places and some random ones were calculated, so a lower one may have been missed.", "A guest that takes a host atom's site, and leaves that atom between the others, can count as this defect too, but the search often misses such forms. The values aren't compared with those of the two as separate defects, which may cost less.", "Only the nearest neighbours are listed, so longer bonds may be left out.", "Every value leaves out spin–orbit coupling, which in r²SCAN narrows the host's gap by 0.05 eV (3%).", "The host was relaxed with its symmetry kept. On a coarser k-mesh that both codes took, VASP's gap with the supercell's PAW files differs from our DFT code's in HSE06 by +0.003 eV (+0.1%), and in DD-RSH-CAM by +0.011 eV (+0.5%).", "DD-RSH-CAM's share of exact exchange comes from the electronic permittivity in r²SCAN, and wasn't made self-consistent. Fitted to the screening in the random-phase approximation on r²SCAN's bands, its inverse range is 1.22 Å⁻¹.", "The search can still miss a lower structure. In 91 settled defects of a random sample, twelve further random starting structures at each charge that they held lowered the least energy at some Fermi level by over 0.1 eV in 11, in r²SCAN's first supercell. The median of those falls was 0.4 eV (17% of the gap), and the largest 1.9 eV. Counting unstable charges too, 27 of 424 states fell by over 0.1 eV. This record's search had one more round than was tested there, and how often that still misses a structure wasn't measured.", "At a charge of −1, the search's last stage replaced its earlier state, for a gain of under 0.5 eV. That earlier state could still be the lower in a larger supercell or a hybrid.", "To scale any error here, 0.1 eV is 4.4% of this crystal's gap in HSE06. The tests and other runs of ours that the methods' notes cite mostly used earlier builds of the programs."], "on r²SCAN": ["Aligned by the mean electrostatic potential, HSE06's valence-band top lies 0.27 eV below r²SCAN's, and its conduction-band bottom 0.08 eV above r²SCAN's, whose gap is 1.92 eV with the supercell's settings. Unless it is said below, a deep level stays put while those edges move, so its depth changes by that edge's shift.", "With r²SCAN, VASP also relaxed the states that are stable or nearly so in a larger supercell, of 96 atoms whose images lie 13.9 Å apart, and corrected them likewise. That changed their energies by 0.00 eV at +1, +0.04 eV at 0 and +0.02 eV at −1. The results include those changes, while the structures and the relaxation that follows a capture are the first cell's. Any other charge takes the change of the nearest one that was repeated, or of that one's earlier structure where the larger cell chose another. Counting from the valence-band top, and with the structures that the larger cell chose, the first cell alone gave (+1/0) at 0.39 eV; (0/−1) at 1.07 eV.", "At a charge of −1, it has 1 P at 1.72 Å and 2 Al at 1.80 to 1.90 Å, and one P atom has moved 0.7 Å away from it. At a charge of 0, with one unpaired electron and 59% of the atoms' spin on one P, it has 1 P at 1.67 Å and 2 Al at 1.86 Å, and one P atom has moved 0.7 Å away from it. At a charge of +1, with two unpaired electrons and 55% of the atoms' spin on one N, it has 1 P at 1.58 Å and 1 Al at 1.80 Å.", "At a charge of −3 it or the atoms near it can rearrange, but the best such structure that was found misses being stable by 0.64 eV where it comes nearest: it has 2 Al at 1.86 Å and 2 In at 2.22 Å.", "These energies put the crystal 14 meV per atom above its competing phases of other formulas, which is within the functional's error, so it is taken as level with them, which narrows the chemical potentials' range or fixes them. From its element at 0 K, whatever else that would form, it costs 1.76 eV less.", "At a charge of 0 the defect can capture an electron from the conduction-band bottom, which frees 1.21 eV. Its luminescence isn't settled, since in one parabola the forces would account for under half of the relaxation within the cell (as where a bond forms or breaks, or more rarely where one k-point sets the two states' unlike orientations apart in energy). The atoms then move, by 4.8 amu^½ Å in mass-weighted distance. Any error in HSE06's gap passes into these energies. The two charges' structures weren't found in matching places and orientations, and copies that are alike in the crystal can differ in energy in this supercell at its one k-point. So the final state was relaxed again from its copy nearest the initial structure, and ended 0.07 eV higher.", "With the Fermi level at the valence-band top, the formation energy is 4.14 eV at a charge of +3 and 7.96 eV at −2. By these runs those charges are never stable, and in a larger cell the defect may not keep them.", "N₂ is taken as no richer than at 1000 K and 1 bar, and all else is at 0 K.", "The chemical potentials rest on energies at 0 K in r²SCAN, by our DFT code, of the elements, the host and any competing phases, each relaxed within its symmetry and searched for lower magnetic states in small cells. Those phases were picked from lists of known and predicted crystals by earlier calculations and learned potentials' estimates, so one may have been missed. Unmeasured cells that seem to be only the host with a little of the guest weren't counted."], "on HSE06": ["Our DFT code then relaxed the perfect cell and seven of the defect's structures in HSE06, on the same lattice. The perfect cell's atoms hardly moved. The valence-band top and the gap of 2.27 eV are HSE06's by our DFT code for the crystal's own cell, whose atoms were relaxed likewise, but on a k-mesh and with its symmetry kept. That hardly changed the gap.", "At each structure's end our DFT code searched for a lower electronic state, with the net spin free. The atoms were held in that search, so it can miss a state that is lower only once they have moved. For the states that count it found none more than 0.03 eV lower.", "With r²SCAN, VASP also relaxed the states that are stable or nearly so in a larger supercell, of 96 atoms whose images lie 13.9 Å apart, and corrected them likewise. That changed their energies by 0.00 eV at +1, +0.04 eV at 0 and +0.02 eV at −1. HSE06 wasn't run in that cell, and its energies at those charges are given the same changes. Any other charge takes the change of the nearest one that was repeated, or of that one's earlier structure where the larger cell chose another.", "As the Fermi level rises through the gap, the defect's charge goes from +1 to 0, then −1. (+1/0) lies 0.34 eV above the valence-band top and 1.93 eV below the conduction-band bottom. (0/−1) lies 1.01 eV above the valence-band top and 1.25 eV below the conduction-band bottom.", "Counting from the valence-band top, the study from r²SCAN's energies, in the same gap, has (+1/0) at 0.43 eV; (0/−1) at 1.06 eV.", "At a charge of −1, it has 1 P at 1.71 Å and 2 Al at 1.80 to 1.90 Å. At a charge of 0, with one unpaired electron and 58% of the atoms' spin on one P, it has 1 P at 1.66 Å and 2 Al at 1.86 Å, and one P atom has moved 0.7 Å away from it. At a charge of +1, with two unpaired electrons and 62% of the atoms' spin on one N and one P, it has 1 P at 1.58 Å and 1 Al at 1.80 Å.", "At a charge of −3 it can rearrange, but the best such structure that was found misses being stable by 0.65 eV where it comes nearest: it has 2 Al at 1.86 Å and 2 In at 2.21 Å.", "The defect's own relaxation in HSE06 gained 0.02 eV at +3, 0.06 eV at +2, 0.01 eV at +1, 0.01 eV at 0, 0.01 eV at −1, 0.01 eV at −2 and 0.02 eV at −3.", "At a charge of 0 the defect can capture an electron from the conduction-band bottom, which frees 1.25 eV. Its luminescence isn't settled, since in one parabola the forces would account for under half of the relaxation within the cell (as where a bond forms or breaks, or more rarely where one k-point sets the two states' unlike orientations apart in energy). The atoms then move, by 4.9 amu^½ Å in mass-weighted distance. Any error in HSE06's gap passes into these energies. The two charges' structures weren't found in matching places and orientations, and copies that are alike in the crystal can differ in energy in this supercell at its one k-point. So the final state was relaxed again from its copy nearest the initial structure, and ended 0.07 eV higher.", "The search can miss holes that are trapped on separate anions, and the hybrid was given a further start for them only where its notes say so, on one choice of atoms. So a state with several holes may lie lower than any here, by some tenths of an eV or more, which would move or add levels on the valence band's side."], "on DD-RSH-CAM": ["Our DFT code then relaxed the perfect cell and seven of the defect's structures in DD-RSH-CAM, on the same lattice. The perfect cell's atoms moved by up to 0.01 Å, which gained 0.00 eV, and the defect's structures were given the same moves beforehand. The valence-band top and the gap of 2.38 eV are DD-RSH-CAM's by our DFT code for the crystal's own cell, whose atoms were relaxed likewise, but on a k-mesh and with its symmetry kept. That hardly changed the gap. DD-RSH-CAM's share of exact exchange falls from 100% at short range to 12% at long range, which is the inverse of the crystal's electronic permittivity, and is half way between at 0.4 Å.", "At each structure's end our DFT code searched for a lower electronic state, with the net spin free. The atoms were held in that search, so it can miss a state that is lower only once they have moved. For the states that count it found none more than 0.03 eV lower.", "With r²SCAN, VASP also relaxed the states that are stable or nearly so in a larger supercell, of 96 atoms whose images lie 13.9 Å apart, and corrected them likewise. That changed their energies by 0.00 eV at +1, +0.04 eV at 0 and +0.02 eV at −1. DD-RSH-CAM wasn't run in that cell, and its energies at those charges are given the same changes. Any other charge takes the change of the nearest one that was repeated, or of that one's earlier structure where the larger cell chose another.", "As the Fermi level rises through the gap, the defect's charge goes from +1 to 0, then −1. (+1/0) lies 0.52 eV above the valence-band top and 1.85 eV below the conduction-band bottom. (0/−1) lies 1.10 eV above the valence-band top and 1.28 eV below the conduction-band bottom.", "Counting from the valence-band top, the study from r²SCAN's energies, in HSE06's gap of 2.3 eV, has (+1/0) at 0.43 eV; (0/−1) at 1.06 eV. That puts (+1/0) 1.84 eV and (0/−1) 1.21 eV below HSE06's conduction-band bottom.", "At a charge of −1, it has 1 P at 1.70 Å and 2 Al at 1.80 to 1.89 Å. At a charge of 0, with one unpaired electron and 58% of the atoms' spin on one P, it has 1 P at 1.66 Å and 2 Al at 1.86 Å, and one P atom has moved 0.7 Å away from it. At a charge of +1, with two unpaired electrons and 64% of the atoms' spin on one N and one P, it has 1 P at 1.58 Å and 1 Al at 1.80 Å.", "At a charge of −3 it can rearrange, but the best such structure that was found misses being stable by 0.52 eV where it comes nearest: it has 2 Al at 1.85 Å and 2 In at 2.19 Å.", "The defect's own relaxation in DD-RSH-CAM gained 0.04 eV at +3, 0.05 eV at +2, 0.01 eV at +1, 0.01 eV at 0, 0.01 eV at −1, 0.01 eV at −2 and 0.03 eV at −3.", "At a charge of 0 the defect can capture an electron from the conduction-band bottom, which frees 1.28 eV. Its luminescence isn't settled, since in one parabola the forces would account for under half of the relaxation within the cell (as where a bond forms or breaks, or more rarely where one k-point sets the two states' unlike orientations apart in energy). The atoms then move, by 4.9 amu^½ Å in mass-weighted distance. Any error in DD-RSH-CAM's gap passes into these energies. The two charges' structures weren't found in matching places and orientations, and copies that are alike in the crystal can differ in energy in this supercell at its one k-point. So the final state was relaxed again from its copy nearest the initial structure, and ended 0.07 eV higher.", "The search can miss holes that are trapped on separate anions, and the hybrid was given a further start for them only where its notes say so, on one choice of atoms. So a state with several holes may lie lower than any here, by some tenths of an eV or more, which would move or add levels on the valence band's side."]}, "run_times": ["HSE06 single point, with a search for lower states, in our DFT code, 2 runs (48 to 49 atoms): 93 to 206 s each on 8 vCPUs (AMD EPYC).", "HSE06 relaxation, with a search for lower states, in our DFT code, 9 runs (48 to 49 atoms): 145 to 863 s each on 8 vCPUs (AMD EPYC, Intel Xeon).", "HSE06 band edges of the host in our DFT code, 2 runs (4 atoms): 7 s each on 16 vCPUs (AMD EPYC).", "HSE06 relaxation of the host's own cell in our DFT code (4 atoms): 10 s on 8 vCPUs (Intel Xeon).", "DD-RSH-CAM single point, with a search for lower states, in our DFT code, 2 runs (48 to 49 atoms): 100 to 437 s each on 8 vCPUs (AMD EPYC, Intel Xeon).", "DD-RSH-CAM relaxation, with a search for lower states, in our DFT code, 9 runs (48 to 49 atoms): 140 to 2,311 s each on 8 vCPUs (AMD EPYC, Intel Xeon).", "DD-RSH-CAM band edges of the host in our DFT code, 2 runs (4 atoms): 8 to 9 s each on 16 vCPUs (AMD EPYC).", "DD-RSH-CAM relaxation of the host's own cell in our DFT code (4 atoms): 28 s on 8 vCPUs (Intel Xeon).", "HSE06 single point of a reference in our DFT code (2 atoms): 8 s on 8 vCPUs (AMD EPYC).", "r²SCAN single point, with a search for lower states, in our DFT code, 4 runs (48 to 49 atoms): 37 to 80 s each on 8 vCPUs (AMD EPYC, Intel Xeon).", "r²SCAN single point of a reference in our DFT code (2 atoms): 3 s on 8 vCPUs (AMD EPYC).", "G₀W₀ of the host in our DFT code (4 atoms): 9 s on 16 vCPUs (AMD EPYC).", "G₀W₀ of a doped supercell in our DFT code (49 atoms): 115 s on 16 vCPUs (Intel Xeon)."]}